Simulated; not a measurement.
{"formula": "C10H8MnN14", "space_group": "P-1", "property": "magnetic ground state among collinear orders", "method": {"name": "r²SCAN+rVV10", "program": "dft", "known_error": "On insulators without a U in our tests, it told rightly whether a magnet has a net moment or is an antiferromagnet in 124 of 135, missed measured ordered moments by 0.4 μB on average, and gave an order to 9 of 22 that really have none. Its competing phases and elements may have used any of our builds. Put on one zero, their energies agreed within 0.13 meV per atom in nine of ten, but about one magnetic run in fifty ended in another state."}, "notes": ["The moments are spins alone, and a site's is that within a sphere whose radius is about 0.4 of its atom's shortest bond.", "A label such as N8 counts that element's sites, in the structure's order.", "r²SCAN makes azides too stable beside N₂. So an azide can seem stable though the real one would release energy by giving off N₂.", "Without a U, the gap in r²SCAN+rVV10 of a compound with moments on an open d shell can be several times too narrow."], "caution": "Some of these results are doubtful; see the notes after them.", "structure": {"cell": {"a": 8.172, "b": 8.155, "c": 11.838, "alpha": 83.24, "beta": 69.85, "gamma": 79.85}, "sites": [["Mn", "2i", 0.0374, 0.2966, 0.4802], ["C", "2i", 0.217, 0.7923, 0.2589], ["C", "2i", 0.2894, 0.3306, 0.2154], ["C", "2i", 0.3577, 0.7609, 0.3993], ["C", "2i", 0.3579, 0.8527, 0.1709], ["C", "2i", 0.3993, 0.6699, 0.8611], ["C", "2i", 0.3985, 0.6965, 0.7424], ["C", "2i", 0.4408, 0.3433, 0.118], ["C", "2i", 0.4426, 0.2922, 0.3487], ["C", "2i", 0.4953, 0.1326, 0.7988], ["C", "2i", 0.495, 0.1795, 0.6815], ["N", "2i", 0.0367, 0.315, 0.0478], ["N", "2i", 0.0428, 0.843, 0.6347], ["N", "2i", 0.0921, 0.0348, 0.8639], ["N", "2i", 0.0951, 0.4718, 0.5834], ["N", "2i", 0.105, 0.9669, 0.6022], ["N", "2i", 0.1133, 0.4424, 0.6803], ["N", "2i", 0.1043, 0.673, 0.9488], ["N", "2i", 0.1313, 0.4137, 0.7736], ["N", "2i", 0.1678, 0.0907, 0.57], ["N", "2i", 0.2144, 0.7478, 0.3722], ["N", "2i", 0.2223, 0.0566, 0.8687], ["N", "2i", 0.2493, 0.6584, 0.9629], ["N", "2i", 0.2884, 0.3058, 0.3295], ["N", "2i", 0.3558, 0.0701, 0.8905], ["H", "2i", 0.1003, 0.7807, 0.2386], ["H", "2i", 0.1637, 0.3387, 0.2019], ["H", "2i", 0.2773, 0.7086, 0.7217], ["H", "2i", 0.3539, 0.89, 0.081], ["H", "2i", 0.3508, 0.7219, 0.4914], ["H", "2i", 0.3841, 0.1685, 0.6539], ["H", "2i", 0.4351, 0.3621, 0.0273], ["H", "2i", 0.4359, 0.2704, 0.4422]], "relaxed_in": "r²SCAN+rVV10", "starting_structure": "a measured one from the Crystallography Open Database"}, "values": {"magnetic_order": "antiferromagnetic", "kind_of_order_is_decided_in_this_method": true, "net_moment_μB_per_formula_unit": 0.0, "site_moments_μB": {"Mn": [4.12, -4.12], "N8": [0.05, -0.05]}, "list_of_orders": [{"order": "the ground state's order (spins opposed in none of the Mn–Mn pairs at 3.31 Å, all at 4.96 Å, none at 8.17 Å and none at 11.65 Å)", "energy_meV_per_magnetic_atom": -27}, {"order": "spins opposed in none of the Mn–Mn pairs at 3.31 Å, all at 4.96 Å, none at 8.17 Å and all at 11.65 Å", "energy_meV_per_magnetic_atom": -27}, {"order": "spins opposed in none of the Mn–Mn pairs at 3.31 Å, all at 4.96 Å, all at 8.17 Å and all at 11.65 Å", "energy_meV_per_magnetic_atom": -27}, {"order": "spins opposed in none of the Mn–Mn pairs at 3.31 Å, all at 4.96 Å, all at 8.17 Å and none at 11.65 Å", "energy_meV_per_magnetic_atom": -27}, {"order": "spins opposed in all of the Mn–Mn pairs at 3.31 Å, all at 4.96 Å, none at 8.17 Å and none at 11.65 Å", "energy_meV_per_magnetic_atom": -25}, {"order": "parallel spins", "energy_meV_per_magnetic_atom": 0}]}, "ground_state": {"method": "r²SCAN+rVV10", "program": "dft", "energy_above_hull_meV_per_atom": 376}, "notes_on_the_results": {"notes": ["By their coarse meshes of k-points, the list's energies can be several meV off.", "Spins are parallel out to 3.32 Å, and opposed in all of the Mn–Mn pairs at 4.93 Å. The spins form (010) layers 3.3 to 4.8 Å apart, two up and two down.", "This is the lowest state found from 16 collinear starts. The list's distances and energies, per Mn, are from rougher runs with fewer k-points, on the structure relaxed from parallel spins. With the two compared states relaxed and with the full k-points, this state lies 30 meV per Mn below parallel spins. The list leaves out further states, from −25 up."]}}